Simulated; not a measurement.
{"formula": "HfTi2Ga4", "space_group": "I4/mmm", "property": "relaxed structure and formation energy", "method": {"name": "r²SCAN", "program": "dft", "known_error": "On alloys and other crystals with few anions or none in our tests, it missed measured formation enthalpies by 0.05 eV per atom and volumes by 1.5% on average. Its competing phases and elements may have used any of our builds. Put on one zero, their energies agreed within 0.13 meV per atom in nine of ten, but about one magnetic run in fifty ended in another state."}, "notes": ["A learned potential took the relaxation's first steps, and DFT finished it. No distortion of lower symmetry was looked for, except any that an order of spins or orbitals brings, so the crystal may be unstable against one.", "The values with spin–orbit coupling rest on a further run, with no atom moved. All the others leave it out.", "The hull is built from a list of measured and predicted phases of these elements, in the same method. Most of those were relaxed by a learned potential and then loosely by DFT, which in a few left the potential's cell as it was.", "In our tests the cohesive energies of 22 transition metals missed by 0.4 eV per atom on average, and a compound carries its elements' errors in proportion.", "The states at the Fermi level are averaged over about 0.1 eV.", "The formation energy is relative to hcp Hf, ω-Ti (lower in r²SCAN than its usual form) and α-Ga.", "Our list of phases has no other structure of this formula, so none was compared."], "structure": {"cell": {"a": 6.493, "c": 5.429}, "sites": [["Hf", "2a", 0, 0, 0], ["Ti", "4d", 0, 0.5, 0.25], ["Ga", "8h", 0.3045, 0.3045, 0]], "relaxed_in": "r²SCAN", "before_relaxation": {"source": "a calculated one from the Alexandria database", "space_group": "I4/mmm", "cell": {"a": 6.543, "c": 5.455}, "sites": [["Hf", "2a", 0, 0, 0], ["Ti", "4d", 0, 0.5, 0.25], ["Ga", "8h", 0.3034, 0.3034, 0]]}}, "values": {"formation_energy_eV_per_atom": -0.526, "energy_above_hull_meV_per_atom": 8, "cohesive_energy_eV_per_atom": 4.4, "band_gap_eV": 0.0, "states_at_fermi_level_per_eV_per_atom": 0.61, "unenhanced_sommerfeld_coefficient_mJ_per_K2_per_mol_of_atoms": 1.44, "density_g_per_cm3": 8.03, "volume_Å3_per_atom": 16.35, "magnetic_order": "none", "formation_energy_with_spin_orbit_eV_per_atom": -0.525, "band_gap_with_spin_orbit_eV": 0.0, "states_at_fermi_level_with_spin_orbit_per_eV_per_atom": 0.61, "dimensions_of_bonding": 3, "is_polar": false, "nearest_neighbours_Å": {"Ga–Ga": 2.54, "Ti–Ga": 2.71, "Hf–Ga": 2.8}, "neighbours": {"Hf": "12 Ga (4 at 2.80 and 8 at 3.25 Å) and 8 Ti at 3.52 Å", "Ti": "8 Ga at 2.71 Å, 2 Ti at 2.71 Å and 4 Hf at 3.52 Å", "Ga": "4 Ga (2 at 2.54 and 2 at 2.89 Å), 4 Ti at 2.71 Å and 3 Hf (1 at 2.80 and 2 at 3.25 Å)"}, "lowest_mixture_of_other_formulas": [{"formula": "Ti2Ga3", "space_group": "P4/m", "share_of_atoms": 0.714, "formation_energy_eV_per_atom": -0.507, "structure_is_from": "the Materials Project"}, {"formula": "HfGa", "space_group": "I4_1/amd", "share_of_atoms": 0.286, "formation_energy_eV_per_atom": -0.604, "structure_is_by_analogy": true}], "energy_above_that_mixture_meV_per_atom": 8}, "notes_on_the_results": {"notes": ["The HfGa in the mixture lies 29 meV per atom below a measured form, which is in space group Pbcm (COD 1522450).", "The relaxed crystal is itself among the listed phases, one built by analogy with a form of ZrTi₂Ga₄.", "No lower state came from starting with parallel or opposed spins. The first, coarse run had moments, which died in the relaxation."]}, "run_times": {"relaxation_and_ground_state": ["The learned potential PET-MAD, first guess at the structure, which DFT may not use (7 atoms): 15 s on 4 vCPUs (Intel Xeon).", "r²SCAN single point, 12 runs: from 7 s (7 atoms, 7×7×7 k-mesh, light settings) to 32 s (14 atoms, 144 k-points, spin-polarised, light settings) on 4 vCPUs (AMD EPYC), summing to 3.1 min.", "r²SCAN single point (14 atoms, 180 k-points, spin-polarised, light settings): 20 s on 16 vCPUs (AMD EPYC).", "r²SCAN relaxation, 3 runs (7 atoms, 5 steps): from 9 s (9×9×9 k-mesh) to 12 s (7×7×7 k-mesh, spin-polarised) on 16 vCPUs (AMD EPYC), summing to 32 s.", "r²SCAN single point with band energies (7 atoms, 360 k-points, bands at 163 k-points): 17 s on 4 vCPUs (AMD EPYC).", "r²SCAN single point with density of states (7 atoms, 192 k-points, 1,536-point k-mesh for the density of states): 13 s on 4 vCPUs (AMD EPYC).", "r²SCAN+SOC single point with density of states (7 atoms, 192 k-points, 1,536-point k-mesh for the density of states): 14 s on 16 vCPUs (AMD EPYC).", "Together these used 33 vCPU-minutes."]}}